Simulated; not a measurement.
{"film": "amorphous Ga–Sn oxide (Ga:Sn = 1:1)", "defect": "an oxygen vacancy", "series": "Oxygen vacancies in amorphous Ga–Sn oxide (Ga:Sn = 1:1), from site to site", "method": "Plane-wave PAW DFT in our DFT code, at the one k-point (¼, ¼, ¼) and at the film's own fixed lattice. r²SCAN found the structures, with the middle of a smooth cutoff at 330 eV in the searches and then at 540 eV. HSE06, DD-PBE0 and HISS are single points at those structures, at 510 eV. DD-PBE0 has 1/ε∞ = 0.279 of exact exchange, by the film's calculated ε∞, and HISS is a double range-separated hybrid. An even number of electrons was relaxed without spin, and then tested for a lower magnetic state in r²SCAN, but in the hybrids only at saddles with a narrow gap. \"HSE06, relaxed\" is no single point, but has each structure converged again in HSE06. At each charge DFT relaxed starting structures about the site, and for a full shell that stayed there a learned potential proposed more. The lowest form at the site was taken, which needn't be the lowest in the cell. Where hops were searched, it then settled, step by step, into any lower minimum that it reaches with its electrons kept, either over less than 0.2 eV or, if that minimum is no hop away, by a way no higher than its lowest hop. Values are for the settled form unless they say otherwise. A vacancy lies at that O site of the perfect film which is left over when all O are matched to those by the least movement, so it can move while trapped electrons stay on some of the same metals. An ionised one often settles at another site, and its main level then includes that move. Annealing, which wasn't done, would let an ionised one find lower sites and the glass close up further about it, and so raise its levels. Where no other start held two electrons, some moved metals or an O by 1 to 3 Å to make room for them, and how fast such a form arises is unknown. A formation energy has the Fermi level at the conduction edge, counts O from ½O₂ and H from ½H₂ at rest, and has Kumagai and Oba's correction for a charge's images. A level (q/q′) is the Fermi level at which those charges tie. Levels are counted from the same method's conduction edge in the perfect cell, with its atoms at rest, so a negative one is in the gap and a positive one in the band. That edge is at Γ, from a 2×2×2 mesh. Electrons that spread over more than a quarter of the atoms are the band's, and give no value. Atoms' shares and charges, lengths and harmonic wavenumbers are r²SCAN's. A free energy adds the ideal gas and three modes for each atom that comes or goes, and no other change in the film's vibrations or edges. To see whether the glass itself had relaxed, each full shell's form was undone, with any missing O put back in the best of up to 25 holes. A form one hop away wasn't, and may include such a gain. It's the end of one of the lowest few hops, and others may end lower. A metal counts as bonded to O and to H within 2.35 and 2.2 Å for Ga and 2.6 and 2.35 Å for Sn. A bond to O is broken or made if it passes that by 0.15 Å on both sides. Coordinates are in Å from the O, the vacant site, the H or the middle of two H.", "film's_making": "The film is modelled by 6 cubic and periodic cells of 154 atoms, with no surface and no hydrogen of their own. They're fully oxidised (Ga at +3, Sn at +4), so no cation dopes them, and they have no carriers. A learned potential cooled each from a melt, at 30 K/ps from 1,900 to 700 K, at no pressure. Its cations began mixed at random, and cells so small can't show whether they would separate. r²SCAN relaxed the cells to zero pressure, though a cube keeps a shear stress, mostly of 1 to 2 GPa, and aged them: it put a vacancy (neutral, and +2) or a proton at each O, or a hydride beside each metal atom, relaxed, undid that and relaxed again, and kept forms that were over 0.04 eV lower with no O–O or metal–metal bond. A wider search can still find lower ones. A sputtered or ALD film isn't made so, and its structure may differ.", "known_errors": "A random sample of defects was repeated, across some tens of amorphous oxides of In or Sn with various other cations. At the same structures, 34 r²SCAN levels differed in VASP by 0.03 eV, and 70 formation energies by 0.05 (root mean squares; 2 and 4% of the gap). From each method's conduction edge, 136 levels lay on average 0.53 eV higher in r²SCAN than in the RPA with G₀W₀'s edge, and 0.38 higher in HSE06 (20 and 14% of G₀W₀'s gap). DD-PBE0's and HISS's differed from the RPA's by 2 and 4% of it (root mean squares), though their gaps are 19 and 23% wider. None of those was a one-electron level, or that of a hydroxyl's own search. The following tests are of the same methods in amorphous In–Ga–Zn oxides, and not in this film. At 34 sites r²SCAN's search was repeated with twice the effort and another seed. Of their 60 forms, 49 kept their energy within 0.05 eV. Seven came out lower, by up to 0.4 eV (about 30% of r²SCAN's gap), and four higher, by up to 0.75. Forms in five compositions were relaxed again in cells eight times as large, in r²SCAN at the lower cutoff and with no new search. Some bare vacancies then gave their electrons to the band, and fell by 0.4 to 1.5 eV (30% of r²SCAN's gap or more), so the small cell can hold forms that a film wouldn't. They were all three neutral ones whose filled level lay within 0.3 eV of the conduction edge, three of 13 from there to 0.7, and seven of nine at +1 within 0.6, but none of 13 deeper forms. With electrons kept at the defect, 39 levels moved by 0.05 eV (root mean square; 4% of that gap), and 81 formation energies by 0.06, but 20 others, in which more than five atoms move over 0.5 Å, by 0.18 (15%). Where the ionised vacancy barely stays at its site, how far it settles depends on the search. ", "lab_check": "Nothing that this method gives for defects in this film has been checked against measurements. Against six measured amorphous oxides with Sn or Mg, HSE06's gaps were on average 31% too narrow, and HISS's and DD-PBE0's 12 and 15% off (root mean squares). What follows is of the same method in oxides of In, Ga and Zn alone. We found no measured thermodynamic level or formation energy of this defect in an amorphous film, so those and their trends with composition are unchecked. In crystalline ZnO, each method makes the vacancy deep, with no stable +1 charge, as is observed. Its filled level's depth there was 32% (1.0 eV) less than its absorption peak's energy in HSE06, which misses our bar of 0.8 eV, and 9 to 11% less in DD-PBE0 and HISS. With no bar set, 53 neutral vacancies' filled levels in amorphous InGaZnO₄ were compared with the mean optical depths of states in two sorts of transistor, which were put down to vacancies only by comparison with DFT. On average HSE06's were 17 and 31% too shallow, DD-PBE0's 36 and 13% too deep, and HISS's within 15%. HSE06's gap of amorphous InGaZnO₄ is 21% under measured ones, and DD-PBE0's and HISS's are 8 to 9% over.", "cell": {"atoms": "Ga28 Sn28 O98", "side_Å": 12.33, "film's_density_g/cm³": 5.95}, "site": "cell 4, site 135 (Ga3), an O that was chosen at random, apart from its cell's others", "that_O_in_the_perfect_film": {"its_metals_(and_how_many_O_each_has)": "Ga at 1.77 Å (4 O), Ga at 1.90 Å (5 O), Ga at 1.96 Å (6 O)", "Bader_charge_e": -1.32, "electron's_potential_energy_over_the_mean_at_O_eV": 0.16, "atoms_within_3.5_Å_xyz": "O 0.00 0.00 0.00; Ga -1.13 0.27 1.33; Ga 0.82 1.36 -1.04; Ga 0.61 -1.70 -0.76; O 1.37 -0.38 -2.05; O 2.14 -1.56 0.49; O -0.91 -1.63 -2.00; O 2.20 1.65 0.19; O -1.09 1.08 -2.39; O -1.85 -1.33 1.92; O -0.37 1.31 2.67; Ga 2.90 0.07 0.98; O -2.40 1.59 1.12; O -0.17 3.05 -0.78; O -0.08 -3.28 0.08; O -3.23 -0.37 -0.74; Ga -2.30 -0.37 -2.45"}, "cell's_gap_eV": {"r²SCAN": 1.5, "HSE06": 2.56, "DD-PBE0": 3.56, "HISS": 3.58, "HSE06, relaxed": 2.64}, "calculated_static_permittivity_in_the_correction": 12.2, "charges": [{"charge": "+2", "starting_structures": "29, of which 6 went to another place or bonding", "has_settled_at_another_O_site": {"its_metals_(and_how_many_O_each_has)": "Ga at 1.93 Å (6 O), Ga at 1.97 Å (6 O), Sn at 1.98 Å (6 O)", "Bader_charge_e": -1.3, "electron's_potential_energy_over_the_mean_at_O_eV": 0.69}, "from_the_chosen_site_Å": 2.74, "film's_change": {"furthest_move": "O by 2.45 Å", "move_over_0.5_Å": "4 O and 1 Ga", "bonds_broken": "4 Ga–O and 2 Sn–O", "bonds_made": "2 Ga–O and 2 Sn–O"}, "atoms_within_3.5_Å_xyz": "O 1.38 0.31 -0.36; O -1.83 -0.42 -0.60; Sn -0.20 -1.15 -1.62; Ga 1.61 0.05 1.46; Ga -1.63 1.43 -0.50; O -0.30 0.81 -2.46; O 0.92 -1.50 2.02; O 0.20 -2.69 -0.32; O 0.93 1.73 1.91; O -0.28 2.71 -0.41; O -2.33 1.30 1.24; Sn 1.23 2.08 -1.78; O -1.72 -1.88 1.90; O 1.66 -1.45 -2.29; Sn 3.15 -0.33 -1.39; Sn -3.21 -0.84 1.09", "formation_energy_eV": {"r²SCAN": 1.68, "HSE06": 1.67, "DD-PBE0": 2.49, "HISS": 2.38, "HSE06, relaxed": 1.89}, "of_which_the_images'_correction_in_r²SCAN_eV": 0.5, "formation_energy_at_the_chosen_site,_before_it_settles_eV": {"r²SCAN": 3.44, "HSE06": 3.63, "DD-PBE0": 4.55, "HISS": 4.9, "HSE06, relaxed": 3.84}}, {"charge": "+1", "starting_structures": "6, of which 2 gave electrons to the conduction band", "trapped_electrons": {"of_the_highest_filled_level": "Ga with 3 O has 39% (and gains 0.58 e)"}, "film's_change": {"furthest_move": "O by 0.50 Å", "bonds_broken": "1 Ga–O"}, "trapped_electrons'_Kohn–Sham_level_eV": {"r²SCAN": -1.07, "HSE06": -1.63, "DD-PBE0": -2.54, "HISS": -2.31, "HSE06, relaxed": -1.66}, "formation_energy_eV": {"r²SCAN": 4.12, "HSE06": 4.13, "DD-PBE0": 4.59, "HISS": 4.82, "HSE06, relaxed": 4.27}, "of_which_the_images'_correction_in_r²SCAN_eV": 0.12}, {"charge": "0", "starting_structures": "36, of which 7 gave electrons to the conduction band", "trapped_electrons": {"of_the_highest_filled_level": "Ga with 3 O has 24% (and gains 0.81 e), Ga with 4 O has 13% (and gains 0.46 e)", "closest_of_those_metals": "Ga–Ga at 2.48 Å, against 3.36 in the perfect film"}, "film's_change": {"furthest_move": "Ga by 0.77 Å", "move_over_0.5_Å": "2 Ga and 1 O", "bonds_broken": "2 Ga–O and 1 Sn–O", "bonds_made": "1 Ga–O"}, "atoms_within_3.5_Å_xyz": "Ga 0.29 -1.31 -0.47; Ga -0.93 0.20 1.09; Ga 0.98 1.56 -1.11; O 1.20 -0.22 -1.84; O 2.05 -1.43 0.45; O -0.94 -1.54 -1.98; O 2.16 1.68 0.28; O -1.17 1.13 -2.32; O -0.29 1.25 2.53; O -2.31 1.48 1.02; O -1.81 -1.30 1.94; O 0.07 -3.10 0.13; Ga 2.94 0.10 1.01; O -0.15 3.07 -0.77; Ga -2.40 -0.36 -2.43; O -3.32 -0.46 -0.76", "trapped_electrons'_Kohn–Sham_level_eV": {"r²SCAN": -1.26, "HSE06": -1.92, "DD-PBE0": -2.83, "HISS": -2.59, "HSE06, relaxed": -1.99}, "formation_energy_eV": {"r²SCAN": 3.71, "HSE06": 3.44, "DD-PBE0": 3.47, "HISS": 3.68, "HSE06, relaxed": 3.47}}], "level_(+2/0)_from_the_conduction_edge_eV": {"r²SCAN": 1.01, "HSE06": 0.89, "DD-PBE0": 0.49, "HISS": 0.65, "HSE06, relaxed": 0.79}, "stable_charge_at_the_conduction_edge,_before_any_hop": {"r²SCAN": "+2", "HSE06": "+2", "DD-PBE0": "+2", "HISS": "+2", "HSE06, relaxed": "+2"}, "those_methods_agree_on_it": true, "levels_with_every_charge_at_the_chosen_site_eV": {"(+2/0)": {"r²SCAN": 0.14, "HSE06": -0.09, "DD-PBE0": -0.54, "HISS": -0.61, "HSE06, relaxed": -0.18}, "(+2/+1)": {"r²SCAN": 0.69, "HSE06": 0.5, "DD-PBE0": 0.04, "HISS": -0.08, "HSE06, relaxed": 0.42}, "(+1/0)": {"r²SCAN": -0.42, "HSE06": -0.69, "DD-PBE0": -1.12, "HISS": -1.13, "HSE06, relaxed": -0.79}}, "correlation_energy_U_there,_the_second_electron's_level_less_the_first's_eV": {"r²SCAN": -1.11, "HSE06": -1.19, "DD-PBE0": -1.16, "HISS": -1.05, "HSE06, relaxed": -1.22}, "note_on_the_runs": "A run of rough relaxations has up to four, with the time of all and the steps of the longest.", "run_times": ["rough r²SCAN relaxations of a search, in our DFT code, 40 runs (153 to 154 atoms): 90 to 1,567 s each on 4 vCPUs (AMD EPYC, Intel Xeon).", "relaxations with a learned potential, and not DFT, 2 runs (153 atoms): 6 to 8 s each on one shared H100.", "r²SCAN relaxation and single point, in our DFT code, 7 runs (153 to 154 atoms): 130 to 414 s each on 8 vCPUs (AMD EPYC, Intel Xeon).", "single points in HSE06, DD-PBE0, HISS, with the search for lower states, in our DFT code, 4 runs (153 atoms): 37 to 70 s each on one H100.", "HSE06 relaxation and single point, in our DFT code, 4 runs (153 atoms): 20 to 37 s each on one H100.", "the molecule O₂ in each method, in our DFT code (2 atoms): 69 s on one H200.", "r²SCAN force constants by finite differences, in our DFT code (154 atoms): 202 s on 8 vCPUs (Intel Xeon).", "single points in HSE06, DD-PBE0, HISS, with the search for lower states, in our DFT code (154 atoms): 551 s on 16 vCPUs (AMD EPYC).", "HSE06 relaxation and single point, in our DFT code (154 atoms): 481 s on 16 vCPUs (AMD EPYC).", "single points in r²SCAN, HSE06, DD-PBE0, HISS, with the search for lower states, in our DFT code (154 atoms): 2,150 s on 32 vCPUs (AMD EPYC).", "single points in HSE06, with the search for lower states, in our DFT code (154 atoms): 37 s on one H100."]}